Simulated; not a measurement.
{"material": "amorphous Si₀.₇Mg₀.₃O₁.₇ on monolayer MoS₂", "family": "amorphous insulators on monolayer channels", "design": {"channel": "MoS2", "host": "Si", "guest": "Mg", "share": 0.3, "nitrogen": 0}, "what": "one periodic stack of amorphous Si₀.₇Mg₀.₃O₁.₇ and monolayer MoS₂, with two interfaces", "formula": "Mg15Mo12H8O89S24Si35", "method": "A stack is periodic, with one perfect trigonal prismatic sheet of 12 formula units between the two faces of a film of the insulator. The film was melted and quenched alone by the learned potential PET-MAD, with every mass set to 25 u, and four hydrogens on each face, which extra anions balance (two H₂O in an oxide). Restraints kept it within 21 Å, the anions apart, and each hydrogen on an anion near its face. That potential, with D3's dispersion, laid the sheet on the film and set the stack's height. Then r²SCAN+rVV10 relaxed its atoms for up to about eight steps at Γ, and r²SCAN at one other k-point lined up the sheet and the film's middle by the potentials at their atoms. The insulator's edges are medians over 6 cells of the glass alone, which PET-MAD quenched and r²SCAN relaxed. They are from PBE0 with 1/ε∞ of exact exchange, in one snapshot of PET-MAD's zero-point and 300 K vibrations. The sheet is cut from the 2H crystal, as r²SCAN+rVV10 relaxes that. Its edges are the free sheet's in HSE06, each moved as spin–orbit coupling moves r²SCAN's. The code is our DFT code, but for the crystal, the spin–orbit shifts and the glass's ε∞, which are VASP's.", "check_against_measurements": {"summary": "This method failed its check, against 20 barriers for holes by photoemission on MoS₂ and WS₂ of one or more layers. A change of insulator was 1.31 eV off (root mean square), where 0.5 was allowed and predicting no change gives 1.28. The values were 1.0 eV off, and the worst, one each of TiO₂ and ZnO, 2.5 eV. Three changes of channel on silica were 0.95 eV off, against 0.57. Six conduction edges by internal photoemission were from 0.4 eV too low to 1.4 eV too high. These figures are from before hydrogen was tethered to the anions in the melt. The channel's gap, which the barrier for electrons subtracts, is unchecked, as are the density, the permittivity and the bonds.", "properties": {}}, "caveats": ["The barriers rest on the dipoles of the film's faces, which the potential and the assumed amount of hydrogen set, and the standard errors leave that out. The potential feels no long-range field, and nothing keeps a film unpolarised. So a stack's barriers are for the film's middle, between faces whose own can differ by 2 eV. An insulator that is grown on a sheet may meet it quite differently, and its screening of the sheet's gap isn't included.", "A stack has a gap if r²SCAN gives it over 0.3 eV at its one k-point. The others are averaged in, and the mean is unsound if they are the majority.", "By our own rule, a cell is partly crystallised if its cations' strongest Bragg peak is over half a perfect crystal's. Glassy ones have 0.15 to 0.4 of it, and some lie between.", "The hybrid's gaps of these glasses can miss those of real films by about 2 eV either way. Silica's is 9.9 eV against a measured 8.9 (Afanas'ev and Stesmans, 2000).", "The quick quench leaves defects in some films, such as molecules of water, or silicon with under four anions."], "against_photoemission": "This very pair wasn't compared. In the check's SiO₂ on monolayer MoS₂, the insulator's conduction edge over the channel's valence edge is 1.41 eV above one group's measured value. In the check's SiO₂ on multilayer MoS₂, the insulator's conduction edge over the channel's valence edge is 0.97 eV above one group's measured value. This design may miss by another amount.", "this_stack": {"electron_barrier_ev": 3.263, "hole_barrier_ev": 3.093, "r2scan_gap_at_one_k_point_ev": 2.1}, "mean_of_all_stacks": {"electron_barrier_ev": 2.945, "hole_barrier_ev": 3.411, "percent_with_a_gap": 100.0}, "partly_crystallised": false, "strongest_bragg_peak_of_the_cations": 0.291, "closest_pair_across_without_hydrogen": {"atoms": "S–O", "angstrom": 2.89}, "hydrogens_on_no_anion": 0, "oxygens_with_two_or_more_hydrogens": 0, "silicons_with_under_four_anions": 0, "quench_ps": 13.8, "structure_from_learned_potential": {"lattice_angstrom": [[11.0, 0.0, 0.0], [-5.5, 9.526, 0.0], [0.0, 0.0, 25.727]], "sites_fractional": [["Mo", 0.1869, 0.6622, 0.0675], ["S", 0.8528, 0.3289, 0.0065], ["S", 0.8523, 0.3285, 0.1273], ["Mo", 0.3532, 0.9952, 0.0683], ["S", 0.0211, 0.6632, 0.0074], ["S", 0.0193, 0.662, 0.128], ["Mo", 0.1859, 0.1617, 0.0678], ["S", 0.8543, 0.8289, 0.0064], ["S", 0.8525, 0.8291, 0.1271], ["Mo", 0.3533, 0.4954, 0.0675], ["S", 0.0212, 0.1631, 0.0067], ["S", 0.018, 0.1617, 0.1278], ["Mo", 0.5197, 0.8292, 0.0668], ["S", 0.1869, 0.4957, 0.007], ["S", 0.1858, 0.495, 0.1279], ["Mo", 0.5193, 0.3282, 0.0676], ["S", 0.1864, 0.994, 0.0085], ["S", 0.1848, 0.9951, 0.1284], ["Mo", 0.6866, 0.6624, 0.0668], ["S", 0.3525, 0.3281, 0.0073], ["S", 0.3532, 0.329, 0.128], ["Mo", 0.8532, 0.9957, 0.0665], ["S", 0.5191, 0.6617, 0.0066], ["S", 0.5211, 0.6637, 0.1275], ["Mo", 0.6854, 0.1625, 0.0667], ["S", 0.3529, 0.8297, 0.0072], ["S", 0.3541, 0.8281, 0.1279], ["Mo", 0.8527, 0.4954, 0.0673], ["S", 0.5176, 0.1615, 0.007], ["S", 0.5211, 0.1634, 0.128], ["Mo", 0.0191, 0.8283, 0.0677], ["S", 0.685, 0.4942, 0.0069], ["S", 0.6863, 0.4963, 0.1276], ["Mo", 0.0196, 0.3285, 0.0671], ["S", 0.6858, 0.9961, 0.0061], ["S", 0.6869, 0.9972, 0.1262], ["O", 0.9715, 0.1898, 0.5501], ["O", 0.4036, 0.8675, 0.822], ["O", 0.4432, 0.7854, 0.5196], ["O", 0.6266, 0.2939, 0.4898], ["Mg", 0.6061, 0.787, 0.5047], ["Si", 0.7887, 0.6853, 0.3087], ["Si", 0.9617, 0.3107, 0.3047], ["O", 0.1886, 0.9069, 0.4065], ["Si", 0.5623, 0.6369, 0.7465], ["O", 0.9171, 0.7232, 0.8322], ["O", 0.38, 0.5267, 0.2537], ["Mg", 0.9928, 0.381, 0.5637], ["Mg", 0.239, 0.4274, 0.7977], ["O", 0.546, 0.786, 0.4078], ["O", 0.2204, 0.1359, 0.5826], ["O", 0.0639, 0.9926, 0.8129], ["Si", 0.8175, 0.1121, 0.7514], ["O", 0.0019, 0.8124, 0.5511], ["O", 0.3327, 0.3847, 0.6258], ["Si", 0.2798, 0.5711, 0.2861], ["O", 0.6649, 0.0783, 0.766], ["Si", 0.418, 0.4267, 0.4556], ["O", 0.3712, 0.0426, 0.7556], ["Si", 0.9665, 0.8116, 0.6744], ["O", 0.0415, 0.685, 0.4682], ["O", 0.7616, 0.2701, 0.5734], ["O", 0.0784, 0.5921, 0.701], ["Si", 0.4165, 0.8994, 0.2652], ["O", 0.6744, 0.9263, 0.3168], ["O", 0.323, 0.7271, 0.263], ["Mg", 0.7258, 0.1814, 0.6479], ["O", 0.6487, 0.724, 0.7972], ["O", 0.8828, 0.399, 0.3131], ["O", 0.7391, 0.3704, 0.3962], ["Si", 0.2534, 0.211, 0.639], ["O", 0.8613, 0.5416, 0.8977], ["O", 0.2806, 0.8966, 0.4986], ["O", 0.2313, 0.7151, 0.9014], ["O", 0.4528, 0.6813, 0.8696], ["Mg", 0.7864, 0.4566, 0.6011], ["Mg", 0.1884, 0.9342, 0.586], ["Si", 0.0608, 0.291, 0.6859], ["O", 0.9657, 0.1012, 0.8819], ["O", 0.6715, 0.9644, 0.6453], ["O", 0.9787, 0.2402, 0.3576], ["O", 0.6902, 0.6608, 0.8894], ["O", 0.8125, 0.967, 0.7334], ["Si", 0.6464, 0.5668, 0.5431], ["O", 0.5291, 0.0984, 0.6688], ["Mg", 0.1716, 0.2483, 0.5283], ["Si", 0.9559, 0.6636, 0.5219], ["O", 0.2087, 0.4442, 0.5485], ["O", 0.7853, 0.6008, 0.51], ["O", 0.9457, 0.8132, 0.7367], ["Si", 0.7377, 0.383, 0.3331], ["O", 0.0001, 0.1678, 0.4553], ["Si", 0.8778, 0.1073, 0.5004], ["O", 0.5773, 0.2832, 0.7448], ["O", 0.438, 0.9616, 0.3249], ["O", 0.8197, 0.3872, 0.6636], ["Mg", 0.0584, 0.559, 0.8731], ["O", 0.7305, 0.5181, 0.3158], ["O", 0.1198, 0.9081, 0.6554], ["Si", 0.4604, 0.1547, 0.7099], ["O", 0.6905, 0.9026, 0.8705], ["Si", 0.2523, 0.4747, 0.6084], ["O", 0.8009, 0.9406, 0.5108], ["O", 0.158, 0.8154, 0.788], ["Mg", 0.2632, 0.1172, 0.4125], ["O", 0.33, 0.6067, 0.3455], ["O", 0.8027, 0.9494, 0.2258], ["O", 0.5741, 0.9771, 0.2391], ["Mg", 0.5291, 0.5749, 0.6347], ["O", 0.5311, 0.0541, 0.538], ["O", 0.8514, 0.1778, 0.2682], ["Si", 0.3987, 0.8935, 0.5376], ["O", 0.1969, 0.0796, 0.9018], ["O", 0.7103, 0.7239, 0.3556], ["Si", 0.9181, 0.5303, 0.6952], ["O", 0.5271, 0.4049, 0.4191], ["Mg", 0.8605, 0.8664, 0.5688], ["Si", 0.7415, 0.8928, 0.6786], ["O", 0.0111, 0.3715, 0.8836], ["Si", 0.7287, 0.0119, 0.2622], ["O", 0.9229, 0.1985, 0.7985], ["Si", 0.3191, 0.8809, 0.7677], ["O", 0.2123, 0.5885, 0.8166], ["O", 0.295, 0.2688, 0.4682], ["Si", 0.6736, 0.4419, 0.7615], ["O", 0.6187, 0.4719, 0.5936], ["O", 0.6095, 0.5246, 0.7293], ["O", 0.1505, 0.3895, 0.7311], ["O", 0.2084, 0.2705, 0.8364], ["O", 0.96, 0.5441, 0.5572], ["O", 0.1075, 0.1779, 0.6683], ["O", 0.6674, 0.4713, 0.8236], ["O", 0.8388, 0.5067, 0.7518], ["O", 0.8605, 0.8687, 0.6474], ["O", 0.7144, 0.6907, 0.2532], ["O", 0.614, 0.731, 0.6921], ["O", 0.3609, 0.5257, 0.4332], ["O", 0.5142, 0.521, 0.5044], ["O", 0.7663, 0.1571, 0.4843], ["O", 0.3562, 0.8095, 0.7212], ["O", 0.3608, 0.2007, 0.6787], ["O", 0.7558, 0.1635, 0.8773], ["O", 0.4823, 0.1499, 0.4057], ["Mg", 0.1146, 0.9363, 0.3385], ["O", 0.8906, 0.207, 0.6979], ["Si", 0.5968, 0.3065, 0.4292], ["O", 0.1187, 0.433, 0.2831], ["O", 0.5971, 0.2393, 0.3136], ["Si", 0.3226, 0.7109, 0.8546], ["O", 0.3578, 0.6194, 0.6368], ["Si", 0.6151, 0.7341, 0.8578], ["Si", 0.7798, 0.5997, 0.8592], ["Si", 0.9276, 0.2203, 0.8613], ["Si", 0.3761, 0.6631, 0.4039], ["O", 0.3308, 0.8753, 0.5945], ["O", 0.8866, 0.6429, 0.6596], ["Mg", 0.4505, 0.8919, 0.6541], ["Si", 0.0253, 0.8411, 0.7912], ["Si", 0.9715, 0.1158, 0.3944], ["Mg", 0.6047, 0.0114, 0.8337], ["Si", 0.1971, 0.8025, 0.4473], ["Mg", 0.253, 0.6014, 0.7152], ["O", 0.3105, 0.1104, 0.333], ["Si", 0.6857, 0.8524, 0.369], ["O", 0.0893, 0.3915, 0.634], ["Si", 0.4549, 0.1133, 0.3412], ["O", 0.0836, 0.074, 0.3778], ["O", 0.9515, 0.7874, 0.3085], ["O", 0.2772, 0.7212, 0.4249], ["O", 0.4006, 0.5699, 0.7545], ["Si", 0.1164, 0.1167, 0.8566], ["O", 0.8133, 0.9797, 0.3998], ["O", 0.6592, 0.7098, 0.5679], ["O", 0.3184, 0.9469, 0.2338], ["Si", 0.67, 0.193, 0.5222], ["H", 0.3652, 0.0381, 0.2178], ["H", 0.7691, 0.8485, 0.2311], ["H", 0.6136, 0.6303, 0.2514], ["H", 0.3434, 0.4275, 0.2496], ["H", 0.7489, 0.1904, 0.9125], ["H", 0.7925, 0.9582, 0.8778], ["H", 0.1691, 0.9828, 0.9074], ["H", 0.8103, 0.4755, 0.9251]]}, "structure_after_r2scan": {"lattice_angstrom": [[11.0, 0.0, 0.0], [-5.5, 9.526, 0.0], [0.0, 0.0, 25.727]], "sites_fractional": [["Mo", 0.2143, 0.6682, 0.0678], ["S", 0.8807, 0.3356, 0.0068], ["S", 0.8807, 0.3346, 0.1285], ["Mo", 0.381, 0.0008, 0.0686], ["S", 0.0477, 0.6684, 0.0075], ["S", 0.0477, 0.6678, 0.1291], ["Mo", 0.2138, 0.1685, 0.068], ["S", 0.8816, 0.8351, 0.0068], ["S", 0.8803, 0.8355, 0.1284], ["Mo", 0.3808, 0.5018, 0.0679], ["S", 0.0489, 0.1691, 0.007], ["S", 0.0466, 0.1682, 0.1287], ["Mo", 0.5475, 0.8353, 0.0675], ["S", 0.2146, 0.502, 0.0069], ["S", 0.2137, 0.5013, 0.1286], ["Mo", 0.5461, 0.3342, 0.0682], ["S", 0.2144, 0.0001, 0.0088], ["S", 0.2133, 0.0019, 0.1288], ["Mo", 0.7141, 0.6692, 0.0678], ["S", 0.38, 0.3346, 0.0072], ["S", 0.3801, 0.3352, 0.129], ["Mo", 0.8814, 0.0023, 0.0673], ["S", 0.5471, 0.6683, 0.007], ["S", 0.5478, 0.6693, 0.1286], ["Mo", 0.7137, 0.1689, 0.0674], ["S", 0.3808, 0.8354, 0.0072], ["S", 0.3814, 0.8336, 0.1285], ["Mo", 0.881, 0.5018, 0.0682], ["S", 0.5457, 0.1676, 0.0071], ["S", 0.5478, 0.1684, 0.129], ["Mo", 0.0468, 0.8341, 0.0684], ["S", 0.7127, 0.5006, 0.008], ["S", 0.7137, 0.5021, 0.1287], ["Mo", 0.0476, 0.335, 0.0676], ["S", 0.7143, 0.0023, 0.0065], ["S", 0.7145, 0.0032, 0.1271], ["O", 0.9669, 0.1963, 0.5498], ["O", 0.401, 0.8734, 0.8225], ["O", 0.4313, 0.7802, 0.518], ["O", 0.6128, 0.2886, 0.4894], ["Mg", 0.6028, 0.8012, 0.5019], ["Si", 0.7766, 0.6799, 0.3086], ["Si", 0.9532, 0.3069, 0.3046], ["O", 0.1791, 0.9009, 0.4043], ["Si", 0.5573, 0.6345, 0.7462], ["O", 0.9124, 0.7174, 0.8311], ["O", 0.3727, 0.5178, 0.255], ["Mg", 0.9887, 0.3855, 0.5644], ["Mg", 0.2332, 0.4235, 0.7998], ["O", 0.5385, 0.7841, 0.4088], ["O", 0.2131, 0.1377, 0.5829], ["O", 0.0518, 0.9881, 0.8142], ["Si", 0.8109, 0.1092, 0.7507], ["O", 0.9926, 0.811, 0.5499], ["O", 0.3262, 0.3875, 0.6261], ["Si", 0.274, 0.5642, 0.2873], ["O", 0.66, 0.0798, 0.7658], ["Si", 0.4072, 0.4177, 0.4561], ["O", 0.3652, 0.0455, 0.7552], ["Si", 0.9585, 0.8094, 0.6743], ["O", 0.0325, 0.6825, 0.4673], ["O", 0.7501, 0.2694, 0.5733], ["O", 0.076, 0.5969, 0.7012], ["Si", 0.4104, 0.8928, 0.2654], ["O", 0.6661, 0.9235, 0.3175], ["O", 0.3203, 0.7208, 0.2644], ["Mg", 0.7176, 0.179, 0.6475], ["O", 0.6422, 0.7253, 0.7965], ["O", 0.8743, 0.3953, 0.313], ["O", 0.7294, 0.3655, 0.3962], ["Si", 0.2481, 0.2141, 0.6393], ["O", 0.8545, 0.5391, 0.8979], ["O", 0.2735, 0.8954, 0.4963], ["O", 0.2245, 0.7136, 0.8996], ["O", 0.4495, 0.6845, 0.8694], ["Mg", 0.7807, 0.4584, 0.6019], ["Mg", 0.1793, 0.9343, 0.5858], ["Si", 0.0552, 0.2936, 0.6869], ["O", 0.9644, 0.1052, 0.8835], ["O", 0.665, 0.9621, 0.6437], ["O", 0.9678, 0.2355, 0.3576], ["O", 0.6863, 0.6619, 0.8885], ["O", 0.8038, 0.9638, 0.7323], ["Si", 0.6368, 0.5631, 0.5421], ["O", 0.52, 0.094, 0.668], ["Mg", 0.1671, 0.2511, 0.529], ["Si", 0.9465, 0.6618, 0.5209], ["O", 0.2019, 0.4468, 0.5488], ["O", 0.7754, 0.5963, 0.5086], ["O", 0.9388, 0.8122, 0.7365], ["Si", 0.7289, 0.3788, 0.333], ["O", 0.9932, 0.1686, 0.4545], ["Si", 0.8736, 0.1133, 0.5001], ["O", 0.574, 0.2839, 0.743], ["O", 0.4313, 0.9579, 0.3245], ["O", 0.8196, 0.387, 0.6629], ["Mg", 0.0518, 0.5627, 0.8705], ["O", 0.7208, 0.5135, 0.3161], ["O", 0.1111, 0.9089, 0.655], ["Si", 0.455, 0.1549, 0.709], ["O", 0.6879, 0.9055, 0.8698], ["Si", 0.248, 0.4799, 0.6084], ["O", 0.7972, 0.9472, 0.5111], ["O", 0.1543, 0.8187, 0.7883], ["Mg", 0.2519, 0.1115, 0.4111], ["O", 0.3259, 0.598, 0.3468], ["O", 0.8002, 0.9456, 0.2282], ["O", 0.5677, 0.9713, 0.2388], ["Mg", 0.5215, 0.5788, 0.633], ["O", 0.5249, 0.0485, 0.5368], ["O", 0.8433, 0.1744, 0.2679], ["Si", 0.3885, 0.89, 0.5362], ["O", 0.187, 0.0719, 0.9031], ["O", 0.7008, 0.7198, 0.3561], ["Si", 0.915, 0.5297, 0.6952], ["O", 0.5162, 0.4, 0.4181], ["Mg", 0.8508, 0.8644, 0.5675], ["Si", 0.7327, 0.8898, 0.6778], ["O", 0.0177, 0.3779, 0.8769], ["Si", 0.7221, 0.0079, 0.2626], ["O", 0.9172, 0.188, 0.7981], ["Si", 0.3158, 0.8849, 0.7681], ["O", 0.2158, 0.597, 0.8123], ["O", 0.28, 0.2603, 0.4662], ["Si", 0.6709, 0.4411, 0.7612], ["O", 0.6186, 0.4819, 0.596], ["O", 0.613, 0.5291, 0.7293], ["O", 0.1377, 0.3885, 0.7341], ["O", 0.2078, 0.2657, 0.8366], ["O", 0.9524, 0.5448, 0.557], ["O", 0.1038, 0.1817, 0.6695], ["O", 0.6628, 0.4688, 0.8234], ["O", 0.8359, 0.5027, 0.752], ["O", 0.8493, 0.8618, 0.6465], ["O", 0.6994, 0.6838, 0.2537], ["O", 0.6046, 0.7293, 0.6919], ["O", 0.358, 0.5256, 0.4364], ["O", 0.4953, 0.49, 0.5083], ["O", 0.7608, 0.1613, 0.4837], ["O", 0.3521, 0.8105, 0.7224], ["O", 0.3565, 0.203, 0.6781], ["O", 0.7576, 0.1703, 0.877], ["O", 0.4719, 0.1452, 0.4049], ["Mg", 0.1036, 0.9306, 0.3371], ["O", 0.884, 0.2051, 0.6974], ["Si", 0.5861, 0.3017, 0.4287], ["O", 0.1114, 0.4291, 0.2841], ["O", 0.5886, 0.2352, 0.3133], ["Si", 0.3201, 0.7146, 0.8535], ["O", 0.3581, 0.6266, 0.6344], ["Si", 0.6118, 0.7366, 0.8573], ["Si", 0.7742, 0.5978, 0.8591], ["Si", 0.9271, 0.2217, 0.8599], ["Si", 0.3686, 0.6582, 0.4049], ["O", 0.3204, 0.8733, 0.593], ["O", 0.881, 0.6409, 0.66], ["Mg", 0.4382, 0.8831, 0.6529], ["Si", 0.0188, 0.8398, 0.791], ["Si", 0.9623, 0.112, 0.3943], ["Mg", 0.6023, 0.0179, 0.8345], ["Si", 0.1882, 0.7982, 0.4458], ["Mg", 0.2425, 0.6016, 0.724], ["O", 0.3016, 0.1053, 0.331], ["Si", 0.6776, 0.8492, 0.3694], ["O", 0.0865, 0.396, 0.6353], ["Si", 0.4461, 0.1088, 0.3405], ["O", 0.0726, 0.0683, 0.377], ["O", 0.9394, 0.783, 0.307], ["O", 0.2666, 0.7146, 0.4238], ["O", 0.3949, 0.5603, 0.754], ["Si", 0.1108, 0.1134, 0.8577], ["O", 0.8043, 0.9757, 0.4008], ["O", 0.6483, 0.7097, 0.5619], ["O", 0.3074, 0.9328, 0.2334], ["Si", 0.6607, 0.1915, 0.5219], ["H", 0.3433, 0.0292, 0.2238], ["H", 0.7623, 0.8436, 0.2317], ["H", 0.5984, 0.6238, 0.252], ["H", 0.3361, 0.4189, 0.2501], ["H", 0.7527, 0.2088, 0.9102], ["H", 0.7889, 0.9602, 0.8786], ["H", 0.1669, 0.9765, 0.9057], ["H", 0.8108, 0.4953, 0.9307]]}, "definitions": "The barrier for holes is the channel's valence edge less the insulator's, and that for electrons is the insulator's conduction edge less the channel's. By our own rule, the glass's valence edge passes over one filled level for every 20 anions, which in oxides usually puts it 0.2 to 0.7 eV under the highest, and with nitrogen can put it further. Its conduction edge passes over up to as many empty levels that are spread over fewer than ten atoms.", "run_times": ["r²SCAN and HSE06 on the channel in our DFT code, 2 runs (3 to 12 atoms): 8 to 30 s each on 16 vCPUs (AMD EPYC, Intel Xeon).", "melt, quench and vibrations of the glass with PET-MAD, 6 runs (119 atoms): 2,478 to 2,575 s each on 4 vCPUs (AMD EPYC).", "r²SCAN relaxation of the glass in our DFT code, 6 runs (119 atoms): 84 to 289 s each on 16 vCPUs (AMD EPYC).", "levels of the glass in our DFT code, once with HSE06 and twice with dielectric-dependent PBE0, 6 runs (119 atoms): 257 to 471 s each on 16 vCPUs (AMD EPYC, Intel Xeon).", "melt and quench of the film with PET-MAD, 16 runs (147 atoms): 1,114 to 2,959 s each on 4 vCPUs (AMD EPYC, Intel Xeon).", "relaxation of the sheet on the film with PET-MAD and D3, 16 runs (183 atoms): 528 to 905 s each on 4 vCPUs (AMD EPYC).", "r²SCAN+rVV10 relaxation of the stack in our DFT code, 16 runs (183 atoms): 61 to 139 s each on 16 vCPUs (AMD EPYC)."]}